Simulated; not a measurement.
{"formula": "Ba2NiIrIn4", "space_group": "Amm2", "property": "surface energy and work function", "of": {"face": "(0 0 1)", "terminations": ["half a plane of Ba, with 2 In at 1.43 Å beneath it as cut", "half a plane of Ba, with Ba at 1.10 Å and 2 In at 2.59 Å beneath it as cut"]}, "method": {"name": "r²SCAN on a slab", "program": "dft", "known_error": "In our r²SCAN tests, work functions were 0.2 eV too low on average and up to 0.7 (37 faces of 16 crystals), and five elements' mean surface energies within 21% of measurement; compounds' are untested."}, "notes": ["The slab has no spin, so any moment that Ni would take up at the face is left out.", "The surface stress is rough: in our test on one face of a metal, it went from 0.8 to 1.9 N/m with the mesh and the thickness.", "The cut leaves half of one plane on each side, and a face that ends in a whole plane can have very different values.", "The cut breaks 25.4 Ba–In (3.63 to 3.77 Å), 4.2 Ba–Ir (3.15 to 3.53 Å) and 2.8 Ba–Ni (3.13 Å) bonds per nm², for the two new faces together.", "The slab's two sides differ, so its energy and stress are their means, and any pair of numbers is in the order of the terminations.", "The slab is bare and stoichiometric. A learned potential (PET-OMat) chose its cut and starting positions, from which r²SCAN relaxed it, with its middle held. A reconstruction may have been missed, and no other thickness was tried.", "The values leave out spin–orbit coupling."], "structure": {"cell": {"a": 7.938, "b": 4.471, "c": 11.756}, "sites": [["Ba", "2a", 0, 0, 0], ["Ba", "2b", 0.5, 0, 0.0937], ["Ni", "2a", 0, 0, 0.2659], ["Ir", "2b", 0.5, 0, 0.826], ["In", "4c", 0.1887, 0, 0.7152], ["In", "4c", 0.3019, 0, 0.3734]], "relaxed_in": "r²SCAN", "starting_structure": "a calculated one from the Open Quantum Materials Database", "slab": {"atoms": 48, "thickness_A": 17.6, "surface_cell": {"a": 7.94, "b": 8.94, "gamma": 90.0}}}, "values": {"mean_surface_energy_J_per_m2": 0.7, "work_function_eV": [2.62, 1.99], "mean_tensile_surface_stress_averaged_over_directions_N_per_m": 0.6, "outer_atoms_move_out_from_slab_middle_A": [{"Ba": -0.15}, {"Ba": -0.3}]}, "ground_state": {"method": "r²SCAN", "program": "dft", "energy_above_hull_meV_per_atom": 52, "magnetic_order": "none"}, "notes_on_the_results": {"notes": ["Another cut of this face gives 0.65 J/m², as the mean of its two sides."]}, "run_times": {"this_property": ["The learned potential PET-OMat, first guess at the structure, which DFT may not use (8 atoms): 10 s on 4 vCPUs (AMD EPYC).", "The learned potential PET-OMat, screening and relaxations of candidate slabs, 3 runs (at most 112 atoms): from 24 s (1 face) to 3.1 min (13 faces) on 16 vCPUs, summing to 4.1 min.", "r²SCAN relaxation in a fixed cell, 5 runs (cell with vacuum): from 57 s (24 atoms, 45 k-points, 6 steps) to 3.1 min (40 atoms, 20 k-points, 7 steps) on 16 vCPUs, summing to 8.8 min.", "r²SCAN single point, 10 runs: from 32 s (8 atoms, 1,092 k-points) to 3.1 min (48 atoms, 49 k-points, cell with vacuum) on 16 vCPUs, summing to 12 min.", "Together these used 6.7 vCPU-hours.", "These runs were for 5 cuts of its faces together."]}}